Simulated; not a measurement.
{"formula": "BaZn2Al3", "space_group": "P6/mmm", "property": "plasma frequency and Fermi velocity", "method": {"name": "r²SCAN", "program": "The DFT code and BoltzTraP2 26.3.1", "known_error": "In our tests on 28 metals, its plasma frequencies missed the measured ones by 13% in the median and were mostly too high, most of all in the magnets Fe and FeSn, at 1.7 and 2.6 times the measured."}, "notes": ["BoltzTraP2 interpolated the bands from 360 irreducible k-points. The sums over the Fermi surface are at 300 K, without spin–orbit coupling. The plasma frequency is Drude's, unscreened. All electrons are taken to have one mean free path λ, which isn't calculated. Correlations that make electrons heavier are left out."], "values": {"plasma_frequency_eV": 5.99, "rms_fermi_velocity_1e5_m_per_s": 8.61, "resistivity_times_mean_free_path_1e-16_ohm_m2": 12.6, "lowest_plasma_frequency_eV": 5.86, "highest_plasma_frequency_eV": 6.26, "resistivity_times_mean_free_path_along_best_axis_1e-16_ohm_m2": 12.3, "resistivity_times_mean_free_path_along_worst_axis_1e-16_ohm_m2": 12.7}, "structure": {"cell": {"a": 5.829, "c": 4.235}, "sites": [["Ba", "1a", 0, 0, 0], ["Zn", "2c", "1/3", "2/3", 0], ["Al", "3g", 0.5, 0, 0.5]], "relaxed_in": "r²SCAN", "starting_structure": "a calculated one from the Alexandria database"}, "ground_state": {"method": "r²SCAN", "program": "dft", "energy_above_hull_meV_per_atom": 43, "magnetic_order": "none"}, "notes_on_the_results": {"notes": ["The plasma frequency is 5.86 eV in the ab plane and 6.26 along c, with a root mean square of 5.99. On their own k-mesh, these sums have 0.39 states per eV and atom at the Fermi level.", "The resistivity times λ is 12.7 × 10⁻¹⁶ Ω m² in the ab plane and 12.3 along c, with a harmonic mean of 12.6."]}, "run_times": {"this_property": ["r²SCAN single point with band energies, 2 runs (6 atoms, 441 k-points): 11 s (bands at 60 k-points) and 12 s (bands at 144 k-points) on 4 vCPUs (AMD EPYC).", "r²SCAN single point with band energies, 3 runs (6 atoms, 441 k-points): from 6 s (bands at 360 k-points) to 7 s (bands at 320 k-points) on 16 vCPUs (AMD EPYC), summing to 19 s.", "BoltzTraP2, band interpolation and Boltzmann transport, 3 runs (6 atoms, 5 bands): from 11 s (144 irreducible k-points) to 13 s (60 irreducible k-points) on 4 vCPUs (AMD EPYC), summing to 36 s.", "Together these used 9.0 vCPU-minutes."]}}